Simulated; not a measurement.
{"material": "amorphous Si₁₄Ge₅Se₈₁", "nominal_atomic_percent": {"Ge": 5.0, "Se": 81.0, "Si": 14.0}, "how_its_cells_were_made": "A learned potential (a NEP) cooled 6 melts of about 100 atoms (starting temperature 1200 K) at 0.7 K/ps, under 0.3 GPa, and another, PET-MAD, annealed them. VASP, in r²SCAN+rVV10 without spin, then relaxed each glass's atoms and volume at 0 K. The melts were cooled under a load, which was chosen to bring six trial glasses near their measured densities. So fast a quench leaves more disorder than a real glass has, and the composition may really crystallise or unmix.", "cell": "Number 5 of 6. One cell's values scatter about the glass's.", "atoms_in_the_cell": {"Ge": 5, "Se": 81, "Si": 14}, "structure": {"method": "A learned potential's quench, last relaxed in r²SCAN+rVV10 by our DFT code.", "cubic_cell_side_angstrom": 14.511, "positions_angstrom": {"Ge": [[7.94, 13.83, 3.91], [9.74, 2.08, 7.13], [9.33, 12.11, 0.94], [13.36, 13.56, 8.37], [7.24, 11.17, 12.65]], "Se": [[5.87, 4.9, 1.17], [9.85, 13.93, 13.99], [2.43, 2.92, 4.37], [10.11, 8.77, 11.1], [11.14, 4.02, 6.87], [1.74, 3.49, 6.52], [1.37, 12.93, 1.66], [5.96, 9.37, 11.77], [5.85, 11.43, 8.38], [3.31, 14.42, 8.7], [13.87, 4.07, 2.84], [13.7, 8.7, 5.76], [13.37, 12.25, 13.68], [8.02, 12.7, 11.02], [6.09, 9.07, 5.66], [3.65, 4.67, 7.23], [12.44, 0.99, 11.94], [0.18, 4.13, 12.01], [1.63, 0.77, 12.74], [6.03, 12.67, 6.42], [3.21, 7.05, 0.25], [7.03, 7.15, 4.51], [13.95, 8.98, 11.29], [13.25, 1.42, 8.15], [7.49, 5.89, 11.89], [8.43, 13.06, 6.09], [4.6, 7.97, 7.02], [7.63, 4.74, 7.34], [10.4, 5.23, 10.0], [8.9, 10.21, 14.08], [11.06, 0.38, 6.02], [12.84, 6.48, 5.77], [5.14, 1.25, 7.85], [4.38, 3.39, 12.71], [13.63, 0.42, 3.22], [9.34, 1.02, 3.04], [11.35, 12.19, 2.17], [7.5, 12.05, 2.41], [6.83, 3.99, 3.16], [1.18, 13.88, 5.68], [0.23, 12.97, 10.22], [2.69, 7.63, 5.6], [2.7, 7.09, 11.21], [11.29, 12.02, 10.95], [10.66, 5.23, 2.91], [0.15, 11.21, 2.61], [9.63, 1.29, 9.43], [12.9, 1.02, 1.04], [4.56, 3.26, 8.88], [9.87, 8.94, 2.94], [5.9, 0.57, 3.85], [10.38, 7.2, 14.18], [2.42, 10.38, 13.01], [5.49, 12.14, 13.97], [13.95, 12.47, 6.34], [1.56, 9.74, 8.56], [7.87, 2.45, 10.5], [3.44, 1.82, 1.24], [11.63, 5.31, 13.53], [10.08, 3.55, 13.42], [3.11, 10.73, 4.05], [11.14, 12.75, 8.7], [5.88, 13.03, 10.1], [0.37, 6.42, 8.48], [13.15, 7.73, 2.24], [9.04, 9.21, 7.74], [2.92, 12.94, 6.97], [0.55, 2.24, 9.39], [7.59, 7.58, 8.7], [0.94, 4.16, 14.27], [12.49, 1.87, 4.68], [9.45, 5.56, 6.17], [7.02, 1.55, 0.25], [3.51, 12.66, 2.83], [1.62, 4.71, 3.09], [7.59, 2.6, 6.23], [4.75, 8.78, 0.85], [1.82, 9.56, 2.47], [7.67, 8.14, 2.52], [14.27, 7.85, 13.35], [10.98, 8.64, 8.9]], "Si": [[9.02, 4.2, 11.47], [0.01, 1.91, 11.6], [8.94, 6.91, 10.46], [2.02, 8.15, 13.12], [1.04, 8.01, 9.97], [12.75, 5.91, 3.55], [13.02, 13.29, 11.68], [4.62, 10.11, 13.49], [7.27, 1.84, 2.51], [11.91, 13.56, 0.43], [10.94, 7.24, 1.87], [5.22, 2.93, 0.26], [0.99, 8.12, 7.07], [2.52, 2.58, 13.81]]}}, "density": {"method": "The volume that VASP's r²SCAN+rVV10 gave after the learned potential's quench.", "known_error": "It was about 4% under the measured density in 32 chalcogenide glasses and films.", "g_per_cm3": 3.89}, "thermal_conductivity": {"method": "Calculated by the harmonic theory of Allen and Feldman, in r²SCAN+rVV10 without spin, by our plane-wave PAW DFT code. That relaxed the cell's atoms again at its volume, to 0.003 eV/Å, and found its force constants by perturbation theory, at 300 eV and Γ. They were interpolated to 4×4×4 wavevectors, with the long-ranged forces of the Born charges. A mode's diffusivity sums its couplings to the others by the heat flux, and we gave that sum's delta function a Gaussian's standard deviation of 0.41 meV, which is four spacings of the lower half of the modes. The modes have Bose–Einstein statistics, and the structure is frozen at every temperature. Anharmonicity, the long free paths of sound waves, any electrons' heat and a film's interfaces are left out.", "known_error": "It usually reads low, and it failed its check on changes. For about 35 chalcogenide glasses and films at room temperature, it gave a median of about 0.75 of the measured value, and 0.6 to 1.15 for eight in ten. Most bulk selenides read about 0.7, as did Ge₂Sb₂Te₅, the best-measured film, while one laboratory's films and two Te-rich glasses mostly read high. It followed the changes among bulk Ge–Ga–Se glasses, but among like tellurides it did worse than assuming none. Other temperatures are unchecked, and many such glasses soften or crystallise below 600 K.", "at_300_k_w_per_m_k": 0.119, "along_x_y_and_z_at_300_k_w_per_m_k": [0.126, 0.0837, 0.147], "by_temperature_w_per_m_k": {"100 K": 0.109, "150 K": 0.114, "200 K": 0.117, "250 K": 0.118, "300 K": 0.119, "400 K": 0.12, "500 K": 0.12, "600 K": 0.12}}, "dielectric_response": {"method": "Perturbation theory in r²SCAN+rVV10 by our DFT code, on one shifted k-point, with the ions' part from the harmonic modes at Γ. One soft mode can dominate that part in a cell.", "known_error": "These weren't checked against measurements, and defect levels in a quenched cell's gap can inflate them. In 99 chalcogenide cells the electronic constant was a median 6% above that of a method in VASP, and the static one 9%.", "electronic_dielectric_constant": 5.92, "static_dielectric_constant": 7.3, "mean_born_charges_e": {"Ge": 2.34, "Se": -0.52, "Si": 2.2}}, "run_times": ["r²SCAN+rVV10 relaxation, perturbation theory with a field and Allen–Feldman sums in our DFT code (100 atoms): 1,016 s on 16 vCPUs (AMD EPYC)."]}